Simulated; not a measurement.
{"material": "amorphous Si₅₉B₂₃Al₁₃Zr₅ oxynitride with 58% N", "family": "silicate glasses and oxynitrides", "design": {"base": "Si", "second": "Al", "second_percent": 13, "third": "Zr", "third_percent": 5, "fourth": "B", "fourth_percent": 23, "nitrogen": 58}, "nominal_atomic_percent": {"Al": 5.39, "B": 9.54, "N": 33.94, "O": 24.58, "Si": 24.47, "Zr": 2.07}, "method": "One cell of this glass, which learned potentials quenched from the melt and DFT then relaxed. One cell's values scatter about the glass's. Springs kept the hot anions from pairing. So fast a quench leaves more disorder than a real glass has, and the composition may really crystallise or unmix. VASP then calculated the cells in r²SCAN+rVV10 at one k-point, without spin. A cell counts as relaxed if no force is over 0.15 eV/Å. A learned potential proposes how the ions follow a strain or a field, and directions in which it slides are pinned. That can leave one cell's modulus a fifth too high. The moduli are Voigt's averages, an upper bound. Neighbours are counted within 1.32 times the cation's usual distance to its three nearest anions, and their means are over the cations. The mean bond length averages each kind of bond's median. The formation energy is from the elements' crystals and molecules, whose runs had their own cutoff and k-meshes, with no correction. The electrons' responses are plain r²SCAN's. The spectrum is of independent electrons on a finer mesh, with the empty bands raised by HSE06's shift. Tauc's line is fitted where α is 30,000 to 200,000 per cm, and no gap is given where it ends well below the cells' lowest transitions. The index is at 633 nm, from ε∞ in a finite field, with that spectrum's dispersion.", "check_against_measurements": {"summary": "Against measurements on dense films and bulk glasses of oxides and oxynitrides, this method's mean error, and its root-mean-square error in a change, were: density 1% low and 5% (45 cases); Young's modulus 18% low and 21% (29 cases); index 1% high and 3% (34 cases); dielectric constant κ 3% low and 37% (76 cases); Tauc gap 13% low and 23% (31 cases, and 1 with no value). Over amorphous materials of all sorts, they were 1% high and 2% for 50 bond lengths, and 1% high and 13% for 53 coordination numbers. No formation energy or thermal conductivity was compared.", "properties": {"density": {"bar": "met", "least_change_taken_as_resolved": "12%"}, "Young's modulus": {"bar": "missed, with an error in a change of 21% (23% among films), against a bar of 11% and 64% for predicting no change", "least_change_taken_as_resolved": "26%"}, "refractive index": {"bar": "missed, with an error in a change of 4.1% among films, against a bar of 3.5% and 19% for predicting no change", "least_change_taken_as_resolved": "7%"}, "dielectric constant κ": {"bar": "missed, with an error in a change of 37% (45% among films), against a bar of 15% and 90% for predicting no change", "least_change_taken_as_resolved": "57%"}, "Tauc gap": {"bar": "missed, with an error in a change of 23%, against a bar of 9% and 39% for predicting no change", "least_change_taken_as_resolved": "26%"}, "mean bond length": {"bar": "missed, with an error in a change of 2.7% among films, against a bar of 2% and 22% for predicting no change", "least_change_taken_as_resolved": "4%"}, "mean coordination number": {"bar": "missed, with an error in a change of 13% (15% among films), against a bar of 10% and 69% for predicting no change", "least_change_taken_as_resolved": "17%"}}}, "caution": "Some of these results are doubtful; see the notes after them.", "atoms_in_the_cell": {"Al": 5, "B": 9, "N": 34, "O": 24, "Si": 25, "Zr": 2}, "density_g_per_cm3": 2.848, "youngs_modulus_gpa": 167.209, "mean_coordination": 3.829, "mean_bond_length_angstrom": 1.704, "formation_energy_ev_per_atom": -1.8, "bulk_modulus_gpa": 114.424, "shear_modulus_gpa": 66.54, "failures": [], "structure_from_the_learned_potential": {"cubic_cell_side_angstrom": 10.489, "positions_angstrom": {"Al": [[7.095, 0.452, 3.732], [3.713, 0.808, 2.101], [2.254, 8.98, 9.029], [4.949, 3.583, 3.069], [5.091, 5.667, 10.342]], "B": [[0.394, 6.52, 2.488], [7.782, 7.962, 3.879], [6.153, 8.798, 2.354], [0.992, 0.332, 0.077], [4.132, 4.851, 7.874], [0.21, 0.407, 4.689], [6.65, 4.785, 7.871], [10.031, 7.142, 4.618], [5.401, 3.591, 5.995]], "N": [[5.378, 5.22, 8.435], [4.904, 0.246, 3.67], [4.082, 4.083, 6.529], [6.633, 3.889, 6.656], [4.999, 8.039, 2.942], [2.824, 4.796, 8.63], [7.944, 4.963, 8.519], [0.209, 0.126, 1.171], [3.58, 2.212, 8.632], [7.246, 9.137, 3.281], [7.262, 6.612, 3.534], [5.294, 2.865, 4.771], [0.784, 1.77, 4.729], [4.36, 1.319, 0.51], [0.287, 5.948, 7.688], [2.712, 9.757, 2.381], [10.363, 3.96, 9.107], [6.142, 9.047, 0.956], [9.06, 2.534, 0.573], [7.471, 1.49, 5.287], [1.461, 3.179, 7.022], [9.99, 6.118, 3.589], [8.937, 8.017, 4.813], [3.295, 2.264, 3.205], [6.24, 2.951, 1.937], [4.591, 5.278, 3.674], [3.953, 9.628, 9.355], [6.516, 8.734, 9.058], [2.193, 8.199, 7.385], [0.378, 7.909, 1.934], [4.375, 4.023, 0.31], [8.306, 1.32, 2.616], [1.819, 0.356, 9.566], [7.538, 9.511, 6.57]], "O": [[8.039, 4.115, 4.338], [9.924, 8.419, 7.331], [5.758, 0.39, 7.363], [4.951, 8.296, 6.834], [4.312, 7.219, 10.172], [8.283, 1.348, 7.851], [6.518, 2.626, 9.749], [0.687, 7.253, 5.364], [0.405, 9.984, 3.732], [9.332, 3.213, 6.327], [5.927, 5.934, 1.379], [0.906, 8.213, 9.803], [8.592, 4.453, 2.035], [3.354, 1.432, 5.949], [0.662, 3.029, 2.502], [3.219, 8.896, 4.941], [2.171, 4.216, 4.519], [8.783, 8.277, 0.17], [3.315, 6.441, 5.786], [1.068, 5.607, 1.779], [8.178, 0.191, 0.017], [9.934, 0.035, 5.774], [9.877, 6.123, 10.324], [1.847, 3.117, 0.134]], "Si": [[5.09, 8.613, 10.088], [7.807, 3.132, 5.58], [9.084, 9.101, 6.121], [0.718, 7.461, 6.993], [8.452, 5.395, 3.391], [4.238, 1.574, 4.567], [9.518, 5.461, 8.811], [9.103, 0.897, 1.169], [3.117, 2.605, 7.055], [1.737, 2.864, 3.633], [6.104, 9.232, 7.491], [3.557, 0.761, 9.598], [5.425, 2.69, 0.452], [0.271, 2.605, 6.056], [1.183, 4.529, 8.107], [7.506, 9.205, 10.382], [7.277, 0.703, 6.764], [1.017, 9.469, 2.327], [3.15, 3.516, 9.784], [5.613, 6.439, 2.876], [7.942, 2.886, 1.931], [3.448, 8.0, 6.276], [10.275, 7.686, 0.298], [3.926, 9.2, 3.523], [3.51, 5.082, 4.969]], "Zr": [[0.229, 4.047, 0.817], [8.354, 2.861, 9.087]]}}, "structure_relaxed_by_dft": {"cubic_cell_side_angstrom": 10.485, "positions_angstrom": {"Al": [[7.091, 0.459, 3.735], [3.716, 0.813, 2.102], [2.264, 8.97, 9.035], [4.942, 3.588, 3.065], [5.075, 5.666, 10.34]], "B": [[0.408, 6.504, 2.499], [7.782, 7.968, 3.882], [6.164, 8.795, 2.35], [0.978, 0.329, 0.058], [4.116, 4.866, 7.87], [0.228, 0.41, 4.683], [6.638, 4.802, 7.869], [10.025, 7.141, 4.619], [5.391, 3.588, 5.994]], "N": [[5.363, 5.227, 8.434], [4.904, 0.246, 3.664], [4.07, 4.086, 6.525], [6.623, 3.881, 6.66], [5.008, 8.041, 2.941], [2.81, 4.795, 8.623], [7.931, 4.989, 8.514], [0.208, 0.126, 1.162], [3.572, 2.209, 8.631], [7.245, 9.142, 3.28], [7.26, 6.612, 3.534], [5.288, 2.869, 4.771], [0.794, 1.768, 4.727], [4.37, 1.317, 0.512], [0.289, 5.943, 7.68], [2.718, 9.761, 2.376], [10.343, 3.958, 9.096], [6.15, 9.046, 0.954], [9.045, 2.537, 0.564], [7.469, 1.485, 5.289], [1.454, 3.15, 7.029], [9.987, 6.113, 3.596], [8.935, 8.021, 4.815], [3.294, 2.27, 3.196], [6.236, 2.961, 1.937], [4.579, 5.279, 3.675], [3.966, 9.626, 9.343], [6.527, 8.704, 9.053], [2.198, 8.202, 7.384], [0.394, 7.901, 1.944], [4.362, 4.027, 0.315], [8.3, 1.327, 2.614], [1.826, 0.339, 9.556], [7.545, 9.504, 6.571]], "O": [[8.007, 4.1, 4.313], [9.921, 8.414, 7.338], [5.761, 0.379, 7.374], [4.96, 8.285, 6.821], [4.297, 7.217, 10.172], [8.282, 1.343, 7.854], [6.508, 2.649, 9.741], [0.694, 7.266, 5.359], [0.409, 9.973, 3.732], [9.319, 3.227, 6.307], [5.922, 5.93, 1.376], [0.921, 8.197, 9.804], [8.6, 4.457, 2.023], [3.359, 1.427, 5.942], [0.656, 3.019, 2.501], [3.22, 8.886, 4.933], [2.159, 4.227, 4.516], [8.794, 8.273, 0.191], [3.311, 6.436, 5.795], [1.076, 5.595, 1.777], [8.182, 0.184, 0.006], [9.962, 0.04, 5.792], [9.872, 6.115, 10.327], [1.84, 3.108, 0.134]], "Si": [[5.091, 8.605, 10.082], [7.791, 3.131, 5.575], [9.095, 9.106, 6.122], [0.723, 7.457, 6.994], [8.45, 5.392, 3.39], [4.238, 1.578, 4.556], [9.509, 5.468, 8.806], [9.093, 0.903, 1.166], [3.11, 2.597, 7.053], [1.736, 2.866, 3.634], [6.115, 9.215, 7.49], [3.568, 0.761, 9.593], [5.417, 2.699, 0.456], [0.255, 2.572, 6.069], [1.17, 4.514, 8.101], [7.512, 9.189, 10.376], [7.277, 0.698, 6.762], [1.022, 9.468, 2.324], [3.139, 3.519, 9.782], [5.611, 6.434, 2.88], [7.936, 2.891, 1.932], [3.449, 7.997, 6.274], [10.287, 7.672, 0.313], [3.929, 9.198, 3.518], [3.503, 5.078, 4.975]], "Zr": [[0.22, 4.043, 0.816], [8.339, 2.872, 9.067]]}}, "notes_on_the_results": {"known_limit": "Over the 6 cells of amorphous Si₅₉B₂₃Al₁₃Zr₅ oxynitride with 58% N, 4 of the 57 B atoms have only two neighbours. The learned potential's fast quench often leaves such atoms, so boron's coordination here, and the properties that depend on it, needn't be a real glass's."}, "run_times": ["melt and quench on the learned potential PET-MAD-S 1.6 (with VASP's single points, to correct its pressure), 6 runs (99 to 101 atoms): 6,514 to 7,002 s each on 4 vCPUs (AMD EPYC).", "r²SCAN+rVV10 relaxation in VASP, 6 runs (99 to 101 atoms): 324 to 497 s each on 16 vCPUs (AMD EPYC, Intel Xeon).", "r²SCAN response to a field in VASP, 4 runs (99 to 101 atoms): 1,039 to 1,261 s each on 16 vCPUs (AMD EPYC).", "r²SCAN+rVV10 force constants in VASP, 4 runs (99 to 101 atoms): 372 to 557 s each on 16 vCPUs (AMD EPYC, Intel Xeon).", "r²SCAN+rVV10 elastic constants in VASP, 6 runs (99 to 101 atoms): 569 to 746 s each on 16 vCPUs (AMD EPYC, Intel Xeon).", "HSE06 levels in VASP, 4 runs (99 to 101 atoms): 122 to 189 s each on 16 vCPUs (AMD EPYC).", "r²SCAN optical spectrum in VASP, 4 runs (99 to 101 atoms): 496 to 558 s each on 16 vCPUs (AMD EPYC)."]}